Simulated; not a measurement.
{"formula": "Tl3Bi2ScSe6", "space_group": "C2/m", "property": "relaxed structure and formation energy", "method": {"name": "r²SCAN+rVV10", "program": "dft"}, "notes": ["A learned potential took the relaxation's first steps, and DFT finished it. No distortion of lower symmetry was looked for, except any that an order of spins or orbitals brings, so the crystal may be unstable against one.", "The values with spin–orbit coupling rest on a further run, with no atom moved. All the others leave it out. In our tests on four compounds of Pb, formation energies lay 0.12 eV per atom below measured enthalpies on average without the coupling, and 0.03 below with it.", "The hull is built from a list of measured and predicted phases of these elements, in the same method. Most of those were relaxed by a learned potential and then loosely by DFT, which in a few left the potential's cell as it was.", "In our tests the cohesive energies of 22 transition metals missed by 0.4 eV per atom on average, and a compound carries its elements' errors in proportion.", "Without spin–orbit coupling, which lowers free atoms of Tl, Pb, Bi and Po, the cohesive energy is too high.", "A label such as Tl1 counts that element's sites, in the structure's order.", "Our list of phases has no other structure of this formula, so none was compared.", "Its two gaps alone don't show whether spin–orbit coupling has inverted the bands.", "Without spin–orbit coupling, the gap in r²SCAN+rVV10 of a compound of Pb, Bi or Po can be far wider than the real one, as it is in PbTe and Bi₂Te₃.", "With spin–orbit coupling a gap in r²SCAN+rVV10 is usually too narrow, unless the bands are inverted, so it needn't be nearer the real one than the gap without."], "structure": {"cell": {"a": 7.198, "b": 12.445, "c": 7.941, "beta": 107.51}, "sites": [["Tl", "2a", 0, 0, 0], ["Tl", "4g", 0, 0.3288, 0], ["Bi", "4h", 0, 0.1662, 0.5], ["Sc", "2d", 0, 0.5, 0.5], ["Se", "4i", 0.2571, 0, 0.7112], ["Se", "8j", 0.2256, 0.3432, 0.7074]], "relaxed_in": "r²SCAN+rVV10", "before_relaxation": {"source": "a calculated one from the Alexandria database", "space_group": "C2/m", "cell": {"a": 7.293, "b": 12.622, "c": 8.041, "beta": 107.57}, "sites": [["Tl", "2a", 0, 0, 0], ["Tl", "4g", 0, 0.3295, 0], ["Bi", "4h", 0, 0.1662, 0.5], ["Sc", "2d", 0, 0.5, 0.5], ["Se", "4i", 0.2566, 0, 0.7082], ["Se", "8j", 0.2249, 0.3434, 0.7056]]}}, "values": {"formation_energy_eV_per_atom": -0.818, "energy_above_hull_meV_per_atom": 4, "cohesive_energy_eV_per_atom": 3.53, "band_gap_eV": 0.88, "gap_is_direct": false, "least_direct_gap_eV": 1.33, "density_g_per_cm3": 7.59, "volume_Å3_per_atom": 28.27, "magnetic_order": "none", "formation_energy_with_spin_orbit_eV_per_atom": -0.735, "band_gap_with_spin_orbit_eV": 0.51, "least_direct_gap_with_spin_orbit_eV": 0.91, "dimensions_of_bonding": 3, "is_polar": false, "nearest_neighbours_Å": {"Sc–Se": 2.75, "Bi–Se": 2.93, "Tl–Se": 3.22}, "neighbours": {"Tl1": "6 Se (4 at 3.22 and 2 at 3.35 Å) [TlSe₆ octahedron, angles 75 to 105°]", "Tl2": "6 Se (2 at 3.22, 2 at 3.23 and 2 at 3.33 Å) [TlSe₆ octahedron, angles 75 to 103°]", "Bi": "6 Se (4 at 2.93 and 2 at 2.94 Å) [BiSe₆ octahedron, angles 83 to 94°]", "Sc": "6 Se (4 at 2.75 and 2 at 2.76 Å) [ScSe₆ octahedron]", "Se1": "1 Sc at 2.76 Å, 2 Bi at 2.94 Å and 3 Tl (2 at 3.23 and 1 at 3.35 Å)", "Se2": "1 Sc at 2.75 Å, 2 Bi at 2.93 Å and 3 Tl (2 at 3.22 and 1 at 3.33 Å)"}, "lowest_mixture_of_other_formulas": [{"formula": "TlBiSe2", "space_group": "R-3m", "share_of_atoms": 0.667, "formation_energy_eV_per_atom": -0.505, "structure_is_from": "the Materials Project"}, {"formula": "TlScSe2", "space_group": "R-3m", "share_of_atoms": 0.333, "formation_energy_eV_per_atom": -1.457, "structure_is_from": "the Materials Project"}], "energy_above_that_mixture_meV_per_atom": 4}, "notes_on_the_results": {"notes": ["Through its 6 Se, each Tl shares edges with 6 Tl, 4 Bi and 2 Sc, and corners with 4 Bi and 2 Sc. Through its 6 Se, Bi shares edges with 6 Tl, 3 Bi and 3 Sc, and corners with 6 Tl. Through its 6 Se, Sc shares edges with 6 Tl and 6 Bi, and corners with 6 Tl.", "The formation energy is relative to hcp Tl, rhombohedral Bi, hcp Sc (ferromagnetic in r²SCAN+rVV10, unlike the real metal; the moments lower that metal by about 40 meV per Sc atom) and trigonal Se.", "No moments survive from a start with parallel spins.", "The band gap is indirect, from the zone-boundary point k = (0, 0, 0.5) to the zone-boundary point k = (0.5, 0.5, −0.5). The least direct gap lies at the zone-boundary point k = (0, 1, 0). Here k is in the reciprocal axes of the conventional cell."], "on_the_method": {"known_error": "On compounds with a large volume per atom in our tests, it missed measured formation enthalpies by 0.06 eV per atom and volumes by 1.7% on average. Its competing phases and elements may have used any of our builds. Put on one zero, their energies agreed within 0.13 meV per atom in nine of ten, but about one magnetic run in fifty ended in another state."}}, "run_times": {"relaxation_and_ground_state": ["The learned potential PET-MAD, first guess at the structure, which DFT may not use (12 atoms): 16 s on 4 vCPUs (Intel Xeon).", "r²SCAN+rVV10 single point, 2 runs (12 atoms): 11 s (3×3×3 k-mesh) and 20 s (24 k-points, spin-polarised) on 4 vCPUs (Intel Xeon).", "r²SCAN+rVV10 relaxation, 2 runs (12 atoms): 6 s (24 k-points, 6 steps) and 10 s (108 k-points, 5 steps) on 16 vCPUs (AMD EPYC).", "r²SCAN+rVV10 single point with band energies, 2 runs (12 atoms, 30 k-points): 5 s (bands at 43 k-points) and 15 s (bands at 69 k-points) on 16 vCPUs.", "r²SCAN+rVV10+SOC single point with band energies, 2 runs (12 atoms, 3×3×3 k-mesh): 19 s (bands at 10 k-points) and 19 s (with a search for the band edges over many further k-points) on 16 vCPUs (Intel Xeon).", "Together these used 23 vCPU-minutes."]}}